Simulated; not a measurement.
{"formula": "Hf2Pd", "space_group": "I4/mmm", "property": "plasma frequency and Fermi velocity", "method": {"name": "r²SCAN", "program": "The DFT code and BoltzTraP2 26.3.1", "known_error": "In our tests on 28 metals, its plasma frequencies missed the measured ones by 13% in the median and were mostly too high, most of all in the magnets Fe and FeSn, at 1.7 and 2.6 times the measured."}, "notes": ["BoltzTraP2 interpolated the bands from 302 irreducible k-points. The sums over the Fermi surface are at 300 K, without spin–orbit coupling. The plasma frequency is Drude's, unscreened. All electrons are taken to have one mean free path λ, which isn't calculated. Correlations that make electrons heavier are left out."], "structure": {"cell": {"a": 3.267, "c": 10.831}, "sites": [["Hf", "4e", 0, 0, 0.3419], ["Pd", "2a", 0, 0, 0]], "relaxed_in": "r²SCAN", "starting_structure": "a measured one from the Crystallography Open Database"}, "values": {"plasma_frequency_eV": 4.78, "rms_fermi_velocity_1e5_m_per_s": 5.44, "resistivity_times_mean_free_path_1e-16_ohm_m2": 12.0, "lowest_plasma_frequency_eV": 4.64, "highest_plasma_frequency_eV": 4.84, "resistivity_times_mean_free_path_along_best_axis_1e-16_ohm_m2": 11.9, "resistivity_times_mean_free_path_along_worst_axis_1e-16_ohm_m2": 12.2}, "ground_state": {"method": "r²SCAN", "program": "dft", "energy_above_hull_meV_per_atom": 0, "magnetic_order": "none"}, "notes_on_the_results": {"notes": ["The plasma frequency is 4.84 eV in the ab plane and 4.64 along c, with a root mean square of 4.78.", "The resistivity times λ is 11.9 × 10⁻¹⁶ Ω m² in the ab plane and 12.2 along c, with a harmonic mean of 12.0."]}, "run_times": {"this_property": ["r²SCAN single point with band energies, 3 runs (3 atoms, 800 k-points): from 5 s (bands at 117 k-points) to 19 s (bands at 320 k-points) on 4 vCPUs, summing to 31 s.", "BoltzTraP2, band interpolation and Boltzmann transport, 2 runs (3 atoms, 3 bands): 4 s (117 irreducible k-points) and 6 s (302 irreducible k-points) on 4 vCPUs (Intel Xeon).", "Together these used 2.7 vCPU-minutes."]}}